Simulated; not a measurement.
{"material": "amorphous C₆₅H₂₂Si₁₃ at 2.106 g/cm³", "nominal_atomic_percent": {"C": 65.0, "H": 22.0, "Si": 13.0}, "how_its_cells_were_made": "Learned potentials (NEPs) cooled 6 melts of about 118 atoms (starting temperature 3900 to 4000 K) at 8.8 to 35 K/ps, at the stated density. Of several coolings of each, the amorphous one of lowest energy was annealed by the learned potential PET-MAD. The amorphous ones were 5 from NEP89. VASP, in r²SCAN+rVV10 without spin, then relaxed each glass's atoms at 0 K. Springs hindered gas molecules from forming while it was hot. The density is an input. So fast a quench leaves far more dangling bonds than a real film has, and the composition may really crystallise or unmix.", "remarks": ["Some of these results are doubtful; see the notes after them."], "cell": "Number 3 of 5. One cell's values scatter about the glass's.", "atoms_in_the_cell": {"C": 76, "H": 26, "Si": 15}, "structure": {"method": "A learned potential's quench, last relaxed in r²SCAN+rVV10 by our DFT code.", "cubic_cell_side_angstrom": 10.236, "positions_angstrom": {"C": [[8.72, 3.71, 0.02], [4.95, 1.59, 7.51], [5.62, 1.34, 1.25], [7.15, 0.91, 8.37], [4.48, 2.28, 1.13], [9.49, 0.55, 8.58], [5.36, 6.76, 4.78], [8.9, 8.8, 5.05], [3.52, 6.69, 6.31], [6.78, 2.23, 1.31], [9.37, 0.95, 5.74], [5.43, 7.75, 2.62], [4.81, 6.25, 5.95], [8.21, 0.04, 8.28], [4.28, 10.04, 4.55], [4.24, 4.01, 2.41], [2.33, 4.11, 6.7], [4.85, 4.02, 6.75], [5.92, 3.23, 4.19], [2.66, 7.08, 5.25], [0.68, 1.82, 10.08], [4.59, 7.26, 3.76], [3.55, 4.02, 6.02], [8.3, 5.0, 6.35], [7.06, 0.93, 4.52], [5.38, 2.9, 7.51], [3.15, 7.25, 3.93], [3.55, 4.02, 4.6], [3.31, 8.63, 9.8], [6.46, 3.24, 8.44], [8.23, 1.62, 5.16], [6.47, 3.52, 1.1], [0.23, 1.83, 6.17], [4.68, 3.88, 3.71], [6.48, 4.53, 9.17], [1.39, 9.91, 9.05], [0.85, 8.19, 2.91], [6.99, 5.14, 5.6], [6.84, 6.54, 4.79], [1.16, 3.98, 5.92], [4.6, 1.21, 4.28], [5.74, 0.5, 8.15], [1.48, 1.37, 6.01], [0.33, 9.99, 8.17], [1.21, 7.22, 5.69], [1.16, 4.04, 4.51], [7.36, 4.42, 0.25], [9.7, 1.68, 9.37], [3.69, 9.79, 0.4], [10.04, 4.01, 0.7], [0.14, 0.32, 2.71], [2.77, 0.73, 0.49], [10.22, 3.31, 6.57], [5.82, 1.77, 4.29], [3.12, 1.97, 1.1], [2.15, 3.03, 1.37], [8.91, 3.82, 6.12], [2.36, 4.11, 3.83], [2.24, 8.79, 8.94], [7.39, 2.28, 8.74], [2.03, 7.87, 7.87], [1.59, 0.72, 10.0], [0.23, 9.25, 6.96], [8.62, 2.61, 9.46], [1.09, 9.62, 3.13], [8.08, 2.99, 5.29], [6.97, 3.79, 4.85], [1.13, 8.16, 6.85], [4.96, 3.71, 1.13], [2.72, 4.14, 2.33], [9.59, 9.79, 5.9], [5.6, 5.16, 6.4], [0.9, 2.95, 0.72], [2.26, 7.46, 2.71], [3.02, 6.75, 7.73], [9.32, 10.07, 1.97]], "H": [[0.28, 1.37, 2.95], [3.99, 9.5, 1.42], [3.74, 1.82, 4.05], [1.63, 0.36, 5.66], [8.53, 0.45, 1.59], [0.93, 6.24, 6.1], [9.55, 6.21, 4.04], [7.79, 1.87, 1.3], [5.06, 7.43, 1.64], [3.54, 9.92, 5.35], [7.36, 0.51, 3.54], [4.04, 1.32, 6.99], [3.81, 9.59, 3.66], [8.51, 9.28, 4.15], [9.88, 4.44, 1.69], [2.35, 1.95, 6.23], [6.78, 0.07, 5.13], [0.08, 3.41, 7.66], [6.77, 5.39, 8.56], [8.7, 5.79, 6.99], [5.49, 0.66, 2.1], [5.13, 9.42, 4.79], [5.45, 8.85, 2.6], [2.79, 8.16, 2.07], [0.22, 3.91, 3.99], [2.01, 9.95, 3.6]], "Si": [[8.18, 8.36, 8.22], [0.84, 5.5, 10.06], [10.16, 7.52, 4.41], [5.56, 8.9, 7.42], [4.37, 7.3, 9.09], [7.64, 6.22, 0.78], [5.49, 10.21, 10.05], [4.57, 4.91, 9.82], [9.42, 8.26, 1.81], [7.26, 7.06, 2.89], [6.49, 8.04, 9.84], [7.46, 7.99, 5.99], [2.54, 4.96, 8.4], [2.45, 5.93, 1.46], [9.47, 7.22, 9.93]]}}, "density": {"method": "It's an input.", "g_per_cm3": 2.11}, "pressure": {"method": "The static pressure at that density, in r²SCAN+rVV10 by our DFT code.", "known_error": "It was within 1.5 GPa of VASP's in 19 films. It depends on the quench, and isn't a prediction of a deposited film's stress.", "gpa": -0.6}, "thermal_conductivity": {"method": "Calculated by the harmonic theory of Allen and Feldman, in r²SCAN+rVV10 without spin, by our plane-wave PAW DFT code. That relaxed the cell's atoms again at its volume, to 0.003 eV/Å, and found its force constants by perturbation theory, at 500 eV and the k-point (¼, ¼, ¼). They were interpolated to 4×4×4 wavevectors. The long-ranged forces of the Born charges are left out in this cell, where the filled and empty levels at that k-point, which may be a defect's, lie within 0.5 eV, and the levels there are smeared by 0.05 eV. A mode's diffusivity sums its couplings to the others by the heat flux, and we gave that sum's delta function a Gaussian's standard deviation of 2.2 meV, which is four spacings of the lower half of the modes. The modes have Bose–Einstein statistics, and the structure is frozen at every temperature. Anharmonicity, the long free paths of sound waves, any electrons' heat and a film's interfaces are left out.", "known_error": "It failed its check, and can read far too low. For 17 films of silicon nitride, silicon and carbon at room temperature, it gave a median 0.7 of the measured value, and 0.4 to 1.0 for eight in ten. It told them apart no better than one constant does. Hydrogenated silicon came out at a third of the measured value, and a bulk diamond-like carbon at under a tenth. Three carbon films read 0.8 to 1.5 at room temperature, and 0.4 to 0.9 at 100 K.", "cautions": ["Some of these results are doubtful; see the notes after them."], "at_300_k_w_per_m_k": 0.939, "along_x_y_and_z_at_300_k_w_per_m_k": [1.28, 0.842, 0.7], "by_temperature_w_per_m_k": {"100 K": 0.354, "150 K": 0.55, "200 K": 0.709, "250 K": 0.838, "300 K": 0.939, "400 K": 1.08, "500 K": 1.18, "600 K": 1.24}, "notes_on_the_results": {"cautions": ["In this cell, halving or doubling the Gaussian changes the value at 100 K by 11%."]}}, "notes_on_the_results": {"remarks": ["1 of the 6 melts ended with crystallites or stacked layers, and is left out."]}, "run_times": ["r²SCAN+rVV10 relaxation, perturbation theory and Allen–Feldman sums in our DFT code (117 atoms): 548 s on 16 vCPUs (AMD EPYC)."]}